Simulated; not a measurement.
{"what": "The passage of one Sc atom through graphene with a four-atom hole (one C and its three neighbours) whose 6 rim atoms each carry one H.", "series": ["Metals through graphene with a four-atom hole (one C and its three neighbours) whose 6 rim atoms each carry one H (the metal changes)", "Sc through openings in graphene (the opening changes)"], "method": "Plane-wave PAW DFT in our DFT code, with a smooth cutoff about 510 eV, Gaussian smearing of 0.05 eV, a dipole correction and a search for lower electronic states at each minimum and top. Structures, and every value that names no other method, are from r²SCAN+rVV10 on a shifted 2×2 k-mesh, at its own lattice constant. The values of HSE06+rVV10, rev-vdW-DF2, RPBE are single points at those structures, and not their own minima or saddles. HSE06's rVV10 has our DFT code's own fitted damping. RPBE has no dispersion. Each value under energies includes the change that r²SCAN+rVV10 gave on a shifted 4×4 k-mesh. The periodic cell is neutral, with one guest, and the sheet free-standing, with no substrate, metal film or field. Energies are static, with no zero-point or thermal terms, and with collinear spin and no spin–orbit coupling.", "search": "The learned potential PET-MAD-S 1.6 proposed the structures: it dropped the atom on up to ten spots of each face (or of one, where they're alike) and put it at 16 random places in the sheet, all within 3.0 Å of the defect's middle, and relaxed 1 way through, of which 1 had its minima relaxed in DFT. The minima and tops given here were then relaxed in r²SCAN+rVV10, with every atom free and the cell fixed, the tops by a climbing elastic band. The atom was also dropped into the widest channel, and straight over the potential's best landing, in r²SCAN+rVV10 itself. The path is the lowest over all those hops, which may be joined through copies by symmetry. Hops that looked far lower than the highest weren't climbed. No path was tried on which the atom stays behind in place of one of the sheet's, so a lower route may exist. The landings and the path were chosen on the coarser k-mesh. In choosing the deepest minimum, one more within 0.15 eV of the lowest was also compared on the finer one.", "lab_check": "The barriers are unchecked, as we found no measured one for a metal's passage through a known opening. Against related measurements, mostly on supported sheets or bulk crystals, r²SCAN+rVV10 missed two of our marks. Taking a top under the free atom's energy plus 0.3 eV as passable, it gave 4 of 5 reported outcomes (3 of them inferred with DFT's help), but not the only one that was blocked, Au at bilayer silica. For K on graphene it gave a binding 46% (0.46 eV) stronger, and a height just over 7% lower, than those on graphite, against marks of 25% and 7%. It met our marks on 6 bond lengths in graphene's holes (1.2% off on average; 4 are EXAFS fits of N-doped carbon powders) and on adatoms' sites and magnetism (5 of 6 right, but not Co's site).", "known_errors": "The search can miss a lower path or minimum. A second one, with other random starts and twice the effort, moved 5 of 58 random cases' barriers by over 0.1 eV: one down by 0.4 eV (53%), and four up by 8 to 14%. Another learned potential led DFT to a barrier over 0.1 eV lower in 2 of 27 (by 4 to 5%), and to such a deeper minimum in 1 of 28 (by 7% of its binding). Cells about twice as large moved 10 barriers by 0.05 eV on average (1.5% of their mean, but 45% of the smallest), and their binding energies by up to 7%, though the cases that depend most on the k-mesh weren't among them. In 4 cases VASP, on the same structures, differed by up to 0.02 eV in the barrier (at most 8%) and up to 0.13 eV in the binding energy (29% of that one).", "definitions": "A minimum counts if the guest has pulled none of the sheet's atoms from its place and lies within 3.8 Å of the defect's axis, or else only where no other was found. A landing is the lowest such one that an atom dropped from that side relaxed into, which can lie within the sheet, or at which the proposed paths stopped at over 0.5 Å from the middle on that side, if the way from there has the same top. A barrier is the path's top over that landing, so it leaves out the energy to get away again afterwards. The binding energy is the free atom's and the empty sheet's, less that of the deepest minimum that counts, which needn't lie on the path. A height is over the sheet's middle plane, as that lies about the atom. The solid metal is hcp Sc.", "empty_sheet": {"cell": "C68H6", "unstrained_lattice_constant_A": 2.455, "faces_are_alike": true, "widest_straight_channel_radius_to_the_nuclei_A": 1.66, "buckling_A": 1.85, "cell_moment_muB": {"r²SCAN+rVV10": 2.0, "HSE06+rVV10": 2.0, "rev-vdW-DF2": 2.0, "RPBE": 2.0}, "work_function_of_the_upper_face_eV": 4.23, "about": "This is the lowest form that was found from starts near the plain cut. One whose atoms have hopped to other sites could be lower.", "largest_move_as_the_opening_relaxed_A": 1.59}, "free_atom_moment_muB": {"r²SCAN+rVV10": 1.0, "HSE06+rVV10": 1.0, "rev-vdW-DF2": 1.0, "RPBE": 1.0}, "outcome": "In r²SCAN+rVV10 the opening holds the atom 1.7 eV more tightly than the perfect sheet does, so getting away costs more than passing.", "energies": {"barrier_from_above_eV": {"r²SCAN+rVV10": 0.19, "HSE06+rVV10": 0.21, "rev-vdW-DF2": 0.2, "RPBE": 0.29}, "binding_energy_eV": {"r²SCAN+rVV10": 3.21, "HSE06+rVV10": 2.91, "rev-vdW-DF2": 3.17, "RPBE": 2.49}, "top_over_the_free_atom_eV": {"r²SCAN+rVV10": -3.02, "HSE06+rVV10": -2.71, "rev-vdW-DF2": -2.97, "RPBE": -2.2}, "deepest_minimum_over_the_solid_metal_eV": {"r²SCAN+rVV10": 0.99}, "top_over_the_solid_metal_eV": {"r²SCAN+rVV10": 1.18}, "deepest_minimum_over_an_adatom_on_the_perfect_sheet_eV": {"r²SCAN+rVV10": -1.66, "HSE06+rVV10": -1.71, "rev-vdW-DF2": -1.63, "RPBE": -1.63}, "top_over_an_adatom_on_the_perfect_sheet_eV": {"r²SCAN+rVV10": -1.46, "HSE06+rVV10": -1.51, "rev-vdW-DF2": -1.42, "RPBE": -1.35}}, "agreement": {"barrier_from_above": "The 4 functionals span 0.10 eV (53% of r²SCAN+rVV10's value), and agree on the sign.", "binding_energy": "The 4 functionals span 0.72 eV (22% of r²SCAN+rVV10's value), and agree on the sign.", "top_over_the_free_atom": "The 4 functionals span 0.82 eV (27% of r²SCAN+rVV10's value), and agree on the sign."}, "landing_from_above": {"height_A": 0.37, "nearest_neighbours_A": {"H": [2.27, 2.28], "C": [2.28, 2.29, 2.6, 2.64]}, "guest_hirshfeld_moment_muB": 0.83, "guest_bader_charge_e": 1.37, "largest_move_of_a_sheet_atom_A": 2.0, "cell_moment_muB": {"r²SCAN+rVV10": 1.0, "HSE06+rVV10": 1.0, "rev-vdW-DF2": 1.0, "RPBE": 1.0}, "work_function_of_the_upper_face_eV": 3.97}, "top_of_the_path": {"height_A": -0.01, "nearest_neighbours_A": {"H": [2.13, 2.13, 2.17, 2.17], "C": [2.23, 2.25]}, "guest_hirshfeld_moment_muB": 0.78, "guest_bader_charge_e": 1.39, "largest_move_of_a_sheet_atom_A": 0.61, "cell_moment_muB": {"r²SCAN+rVV10": 1.0, "HSE06+rVV10": 1.0, "rev-vdW-DF2": 1.0, "RPBE": 1.0}, "work_function_of_the_upper_face_eV": 3.95, "energy_of_bending_the_sheet_alone_eV": 1.01}, "path": {"about": "From above to below, in r²SCAN+rVV10, without the finer mesh. Energies count from the landing from above, and the images' include the smearing's entropy.", "steps": [{"minimum_eV": 0.0, "height_A": 0.37, "nearest_neighbours_A": {"H": [2.27, 2.28], "C": [2.28, 2.29, 2.6, 2.64]}}, {"hop": "climbed", "top_eV": 0.23, "images_height_A": [0.37, 0.08, -0.01, -0.01, -0.1, -0.37], "images_eV": [0.0, 0.09, 0.23, 0.2, 0.09, 0.04], "images_cell_moment_muB": [1.0, 1.0, 1.0, 1.0, 1.0, 1.0]}, {"minimum_eV": 0.0, "height_A": -0.37, "nearest_neighbours_A": {"H": [2.27, 2.28], "C": [2.28, 2.29, 2.6, 2.64]}}], "crosses_this_far_from_the_axis_A": 0.5}, "structures": {"about": "Cartesian positions in Å, from r²SCAN+rVV10, of the guest and of 24 of the sheet's atoms about its way.", "cell": [[14.728, 0.0, 0.0], [-7.364, 12.755, 0.0], [0.0, 0.0, 14.0]], "empty": ["C -1.37 2.21 0.92", "C -1.26 3.55 0.54", "C 1.23 -2.29 -0.92", "C 2.45 -2.87 -0.54", "C 2.52 0.05 -0.02", "C 3.68 -0.70 -0.20", "C 1.30 2.16 0.02", "C 2.51 1.45 0.00", "C 1.24 3.54 0.20", "C -3.67 -0.69 0.25", "C -3.65 -2.11 0.00", "C -2.43 -2.83 -0.25", "C -2.55 0.05 0.67", "C -3.72 2.15 0.33", "C -2.54 1.46 0.68", "C 0.00 -4.30 -0.33", "C -1.23 -2.23 -0.67", "C -0.01 -2.93 -0.68", "H -1.23 -1.19 -0.97", "H -1.65 -0.47 0.97", "H -0.54 1.70 1.38", "H 0.41 1.59 -0.18", "H 1.58 -0.44 0.17", "H 1.20 -1.31 -1.38"], "landing_from_above": ["Sc 0.50 -0.25 0.04", "C -1.33 2.19 0.77", "C -1.25 3.54 0.40", "C 1.19 -2.26 -0.82", "C 2.47 -2.88 -0.57", "C 2.56 0.10 -0.87", "C 3.73 -0.70 -0.60", "C 1.30 2.17 -0.42", "C 2.51 1.48 -0.48", "C 1.23 3.54 0.00", "C -3.69 -0.69 0.45", "C -3.67 -2.12 0.26", "C -2.45 -2.83 0.06", "C -2.57 0.06 0.80", "C -3.72 2.15 0.39", "C -2.52 1.46 0.70", "C 0.00 -4.28 -0.05", "C -1.23 -2.21 -0.36", "C -0.02 -2.91 -0.41", "H -1.34 -1.25 -0.88", "H -1.69 -0.47 1.17", "H -0.43 1.71 1.14", "H 0.42 1.78 -0.95", "H 1.97 -0.13 -1.76", "H 1.07 -1.65 -1.72"], "top_of_the_path": ["Sc -0.45 -0.22 0.00", "C -1.34 2.16 0.85", "C -1.23 3.55 0.48", "C 1.20 -2.26 -0.88", "C 2.45 -2.85 -0.51", "C 2.55 0.07 -0.07", "C 3.70 -0.69 -0.25", "C 1.33 2.18 -0.04", "C 2.53 1.46 -0.04", "C 1.25 3.55 0.20", "C -3.70 -0.72 0.24", "C -3.68 -2.12 0.02", "C -2.47 -2.84 -0.20", "C -2.56 0.00 0.71", "C -3.70 2.14 0.26", "C -2.52 1.44 0.65", "C 0.00 -4.27 -0.23", "C -1.27 -2.21 -0.66", "C -0.02 -2.90 -0.63", "H -1.42 -1.44 -1.45", "H -1.95 -0.51 1.49", "H -0.52 1.73 1.43", "H 0.43 1.72 -0.41", "H 1.68 -0.49 0.23", "H 1.22 -1.34 -1.47"]}, "run_times": ["relaxation with r²SCAN+rVV10 in our DFT code (2 atoms): 4 s on 8 vCPUs (AMD EPYC).", "starting structures, relaxed by the learned potential PET-MAD-S 1.6 (74 atoms): 132 s on 4 vCPUs (AMD EPYC).", "r²SCAN+rVV10 relaxations in our DFT code, with searches for lower electronic states, 18 runs (74 to 75 atoms): 198 to 1,000 s each on 16 vCPUs (AMD EPYC, AMD EPYC 9755, Intel Xeon).", "a search for resting places and paths, by the learned potential PET-MAD-S 1.6 (75 atoms): 289 s on 8 vCPUs (AMD EPYC).", "r²SCAN+rVV10 climbing elastic band in our DFT code, with a search for lower electronic states at its top, 2 runs (75 atoms): 931 to 1,156 s each on 16 vCPUs (AMD EPYC).", "single points in our DFT code, with searches for lower electronic states, by r²SCAN+rVV10, rev-vdW-DF2, RPBE, 5 runs (1 to 75 atoms): 82 to 469 s each on 16 vCPUs (AMD EPYC, Intel Xeon, Intel Xeon 6975P-C).", "HSE06+rVV10 single point in our DFT code, started from r²SCAN+rVV10's, with searches for lower electronic states, 2 runs (75 atoms): 28 to 35 s each on one H100.", "single points in our DFT code, with searches for lower electronic states, by r²SCAN+rVV10 (74 atoms): 123 s on 16 vCPUs (AMD EPYC).", "HSE06+rVV10 single point in our DFT code, started from r²SCAN+rVV10's, with searches for lower electronic states, 2 runs (1 to 74 atoms): 18 to 47 s each on one H200.", "r²SCAN+rVV10 relaxation of the solid metal in our DFT code (2 atoms): 41 s on 8 vCPUs (Intel Xeon)."]}